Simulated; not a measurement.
{"series": "X• + HF → X–F + H (X is the site's own atom), at the dangling bond that H109 leaves in a stack of SiO₂ on relaxed Si₀.₇₅Ge₀.₂₅(001), and in stacks of the same bonding, by the channel's share of Ge", "what_changes": "the channel's share of Ge", "about": "These values are gathered from the members' own records, and the series may have further members that aren't given here. A pair of members is compared in the methods that have both. The methods disagree on it if two put it in opposite orders, each by more than any stated margin, and it's otherwise too close to tell if one is within that margin. Signs are counted likewise. A percentage is null where the mean size is within the margin. Agreement between methods doesn't show that they're right.", "quantities": [{"quantity": "the barrier from the start, in eV", "methods_and_checks": [{"for": ["25%: a dangling bond on Ge, backed by three Si, with Si₀.₇₅Ge₀.₂₅"], "about": "Plane-wave PAW DFT, with waves that fade out about a cutoff of 510 eV and end at 561, the one k-point (¼, ¼, ¼) and 0.01 eV of Gaussian smearing. A learned potential proposed each route, and r²SCAN and HSE06 each relaxed its ends and its elastic band, unless a member's note says otherwise. The other hybrids are single points on HSE06's path, and the other functionals on r²SCAN's. Each member has its own lowest route, so the partner atoms can differ, as well as what the series changes. A route has a start and an end. Each is this route's own local minimum, with the reactants or the products side by side, and their lowest form can lie well under it. A site alone was relaxed once from the clean stack's structure, with no search for lower forms. Against 10 measured activation energies of H₂'s reaction with dangling bonds and of the H's loss, with zero-point terms, HSE06 was 0.35 eV off on average (16% of their size). That missed our marks, but beat predicting no change between like cases. The others' mean misses were: HISS 0.36 eV (17%), r²SCAN 0.39 eV (18%). At the Si and Ge of a channel, its barriers counted from H₂ in the gas were on average 0.33 eV too low (21%), and its energies to free an H atom 0.48 eV too high (18%). Some of the measured barriers count from H₂ dissolved in the oxide, which could move that first error by 0.1 eV (6%) either way. Those are all in Si, SiGe, SiC or SiO₂, and no other material's, passivant's or step's energy was checked. On SiO₂ on relaxed Si₀.₇₅Ge₀.₂₅(001): The alloy's order has two planes of pure Si and two of half Ge in turn, which a trend with depth will follow."}, {"for": ["50%: a dangling bond on Ge, backed by two Si and one Ge, with Si₀.₅Ge₀.₅"], "about": "Plane-wave PAW DFT, with waves that fade out about a cutoff of 510 eV and end at 561, the one k-point (¼, ¼, ¼) and 0.01 eV of Gaussian smearing. A learned potential proposed each route, and r²SCAN and HSE06 each relaxed its ends and its elastic band, unless a member's note says otherwise. The other hybrids are single points on HSE06's path, and the other functionals on r²SCAN's. Each member has its own lowest route, so the partner atoms can differ, as well as what the series changes. A route has a start and an end. Each is this route's own local minimum, with the reactants or the products side by side, and their lowest form can lie well under it. A site alone was relaxed once from the clean stack's structure, with no search for lower forms. Against 10 measured activation energies of H₂'s reaction with dangling bonds and of the H's loss, with zero-point terms, HSE06 was 0.35 eV off on average (16% of their size). That missed our marks, but beat predicting no change between like cases. The others' mean misses were: HISS 0.36 eV (17%), r²SCAN 0.39 eV (18%). At the Si and Ge of a channel, its barriers counted from H₂ in the gas were on average 0.33 eV too low (21%), and its energies to free an H atom 0.48 eV too high (18%). Some of the measured barriers count from H₂ dissolved in the oxide, which could move that first error by 0.1 eV (6%) either way. Those are all in Si, SiGe, SiC or SiO₂, and no other material's, passivant's or step's energy was checked."}, {"for": ["75%: a dangling bond on Ge, backed by two Ge and one Si, with Si₀.₂₅Ge₀.₇₅"], "about": "Plane-wave PAW DFT, with waves that fade out about a cutoff of 510 eV and end at 561, the one k-point (¼, ¼, ¼) and 0.01 eV of Gaussian smearing. A learned potential proposed each route, and r²SCAN and HSE06 each relaxed its ends and its elastic band, unless a member's note says otherwise. The other hybrids are single points on HSE06's path, and the other functionals on r²SCAN's. Each member has its own lowest route, so the partner atoms can differ, as well as what the series changes. A route has a start and an end. Each is this route's own local minimum, with the reactants or the products side by side, and their lowest form can lie well under it. A site alone was relaxed once from the clean stack's structure, with no search for lower forms. Against 10 measured activation energies of H₂'s reaction with dangling bonds and of the H's loss, with zero-point terms, HSE06 was 0.35 eV off on average (16% of their size). That missed our marks, but beat predicting no change between like cases. The others' mean misses were: HISS 0.36 eV (17%), r²SCAN 0.39 eV (18%). At the Si and Ge of a channel, its barriers counted from H₂ in the gas were on average 0.33 eV too low (21%), and its energies to free an H atom 0.48 eV too high (18%). Some of the measured barriers count from H₂ dissolved in the oxide, which could move that first error by 0.1 eV (6%) either way. Those are all in Si, SiGe, SiC or SiO₂, and no other material's, passivant's or step's energy was checked. On SiO₂ on relaxed Si₀.₂₅Ge₀.₇₅(001): The alloy's order has two planes of pure Ge and two of half Ge in turn, which a trend with depth will follow."}], "members": [{"member": "25%: a dangling bond on Ge, backed by three Si, with Si₀.₇₅Ge₀.₂₅", "note": "In HSE06 and r²SCAN the H that is given off ends bonded to Si15, and not as a free atom. In r²SCAN another route's end, with the products placed otherwise, lies 0.06 eV under this one's, so the barrier from there is that much higher.", "HSE06": 1.32, "HISS": 1.46, "LC-ωPBE": 1.45, "r²SCAN": 1.26, "r²SCAN+rVV10": 1.26, "RPBE": 1.18}, {"member": "50%: a dangling bond on Ge, backed by two Si and one Ge, with Si₀.₅Ge₀.₅", "note": "In HSE06 and r²SCAN the H that is given off ends bonded to Si7, and not as a free atom.", "HSE06": 1.16, "HISS": 1.32, "LC-ωPBE": 1.3, "r²SCAN": 1.09, "r²SCAN+rVV10": 1.08, "RPBE": 0.94}, {"member": "75%: a dangling bond on Ge, backed by two Ge and one Si, with Si₀.₂₅Ge₀.₇₅", "note": "In HSE06 and r²SCAN the H that is given off ends bonded to Si10, and not as a free atom.", "HSE06": 1.27, "HISS": 1.41, "LC-ωPBE": 1.42, "r²SCAN": 1.21, "r²SCAN+rVV10": 1.2, "RPBE": 1.12}], "agreement": {"margin": 0.05, "all methods": {"on_each_member's_sign": {"agree": 3, "disagree": 0}, "on_each_pair's_order": {"agree": 2, "disagree": 0, "too_close_to_tell": 1}}, "HISS against HSE06": {"on_each_member's_sign": {"agree": 3, "disagree": 0}, "on_each_pair's_order": {"agree": 2, "disagree": 0, "too_close_to_tell": 1}, "mean_difference": 0.147, "mean_absolute_difference_as_percent_of_the_mean_size": 11.7, "mean_absolute_difference_in_changes_between_members_as_percent_of_their_mean_size": 12.5}, "LC-ωPBE against HSE06": {"on_each_member's_sign": {"agree": 3, "disagree": 0}, "on_each_pair's_order": {"agree": 2, "disagree": 0, "too_close_to_tell": 1}, "mean_difference": 0.14, "mean_absolute_difference_as_percent_of_the_mean_size": 11.2, "mean_absolute_difference_in_changes_between_members_as_percent_of_their_mean_size": 12.5}, "r²SCAN against HSE06": {"on_each_member's_sign": {"agree": 3, "disagree": 0}, "on_each_pair's_order": {"agree": 2, "disagree": 0, "too_close_to_tell": 1}, "mean_difference": -0.0633, "mean_absolute_difference_as_percent_of_the_mean_size": 5.1, "mean_absolute_difference_in_changes_between_members_as_percent_of_their_mean_size": 6.2}, "r²SCAN+rVV10 against HSE06": {"on_each_member's_sign": {"agree": 3, "disagree": 0}, "on_each_pair's_order": {"agree": 2, "disagree": 0, "too_close_to_tell": 1}, "mean_difference": -0.07, "mean_absolute_difference_as_percent_of_the_mean_size": 5.6, "mean_absolute_difference_in_changes_between_members_as_percent_of_their_mean_size": 12.5}, "RPBE against HSE06": {"on_each_member's_sign": {"agree": 3, "disagree": 0}, "on_each_pair's_order": {"agree": 2, "disagree": 0, "too_close_to_tell": 1}, "mean_difference": -0.17, "mean_absolute_difference_as_percent_of_the_mean_size": 13.6, "mean_absolute_difference_in_changes_between_members_as_percent_of_their_mean_size": 50.0}}}, {"quantity": "the reverse barrier, in eV", "methods_and_checks": [{"for": ["25%: a dangling bond on Ge, backed by three Si, with Si₀.₇₅Ge₀.₂₅"], "about": "Plane-wave PAW DFT, with waves that fade out about a cutoff of 510 eV and end at 561, the one k-point (¼, ¼, ¼) and 0.01 eV of Gaussian smearing. A learned potential proposed each route, and r²SCAN and HSE06 each relaxed its ends and its elastic band, unless a member's note says otherwise. The other hybrids are single points on HSE06's path, and the other functionals on r²SCAN's. Each member has its own lowest route, so the partner atoms can differ, as well as what the series changes. A route has a start and an end. Each is this route's own local minimum, with the reactants or the products side by side, and their lowest form can lie well under it. A site alone was relaxed once from the clean stack's structure, with no search for lower forms. Against 10 measured activation energies of H₂'s reaction with dangling bonds and of the H's loss, with zero-point terms, HSE06 was 0.35 eV off on average (16% of their size). That missed our marks, but beat predicting no change between like cases. The others' mean misses were: HISS 0.36 eV (17%), r²SCAN 0.39 eV (18%). At the Si and Ge of a channel, its barriers counted from H₂ in the gas were on average 0.33 eV too low (21%), and its energies to free an H atom 0.48 eV too high (18%). Some of the measured barriers count from H₂ dissolved in the oxide, which could move that first error by 0.1 eV (6%) either way. Those are all in Si, SiGe, SiC or SiO₂, and no other material's, passivant's or step's energy was checked. On SiO₂ on relaxed Si₀.₇₅Ge₀.₂₅(001): The alloy's order has two planes of pure Si and two of half Ge in turn, which a trend with depth will follow."}, {"for": ["50%: a dangling bond on Ge, backed by two Si and one Ge, with Si₀.₅Ge₀.₅"], "about": "Plane-wave PAW DFT, with waves that fade out about a cutoff of 510 eV and end at 561, the one k-point (¼, ¼, ¼) and 0.01 eV of Gaussian smearing. A learned potential proposed each route, and r²SCAN and HSE06 each relaxed its ends and its elastic band, unless a member's note says otherwise. The other hybrids are single points on HSE06's path, and the other functionals on r²SCAN's. Each member has its own lowest route, so the partner atoms can differ, as well as what the series changes. A route has a start and an end. Each is this route's own local minimum, with the reactants or the products side by side, and their lowest form can lie well under it. A site alone was relaxed once from the clean stack's structure, with no search for lower forms. Against 10 measured activation energies of H₂'s reaction with dangling bonds and of the H's loss, with zero-point terms, HSE06 was 0.35 eV off on average (16% of their size). That missed our marks, but beat predicting no change between like cases. The others' mean misses were: HISS 0.36 eV (17%), r²SCAN 0.39 eV (18%). At the Si and Ge of a channel, its barriers counted from H₂ in the gas were on average 0.33 eV too low (21%), and its energies to free an H atom 0.48 eV too high (18%). Some of the measured barriers count from H₂ dissolved in the oxide, which could move that first error by 0.1 eV (6%) either way. Those are all in Si, SiGe, SiC or SiO₂, and no other material's, passivant's or step's energy was checked."}, {"for": ["75%: a dangling bond on Ge, backed by two Ge and one Si, with Si₀.₂₅Ge₀.₇₅"], "about": "Plane-wave PAW DFT, with waves that fade out about a cutoff of 510 eV and end at 561, the one k-point (¼, ¼, ¼) and 0.01 eV of Gaussian smearing. A learned potential proposed each route, and r²SCAN and HSE06 each relaxed its ends and its elastic band, unless a member's note says otherwise. The other hybrids are single points on HSE06's path, and the other functionals on r²SCAN's. Each member has its own lowest route, so the partner atoms can differ, as well as what the series changes. A route has a start and an end. Each is this route's own local minimum, with the reactants or the products side by side, and their lowest form can lie well under it. A site alone was relaxed once from the clean stack's structure, with no search for lower forms. Against 10 measured activation energies of H₂'s reaction with dangling bonds and of the H's loss, with zero-point terms, HSE06 was 0.35 eV off on average (16% of their size). That missed our marks, but beat predicting no change between like cases. The others' mean misses were: HISS 0.36 eV (17%), r²SCAN 0.39 eV (18%). At the Si and Ge of a channel, its barriers counted from H₂ in the gas were on average 0.33 eV too low (21%), and its energies to free an H atom 0.48 eV too high (18%). Some of the measured barriers count from H₂ dissolved in the oxide, which could move that first error by 0.1 eV (6%) either way. Those are all in Si, SiGe, SiC or SiO₂, and no other material's, passivant's or step's energy was checked. On SiO₂ on relaxed Si₀.₂₅Ge₀.₇₅(001): The alloy's order has two planes of pure Ge and two of half Ge in turn, which a trend with depth will follow."}], "members": [{"member": "25%: a dangling bond on Ge, backed by three Si, with Si₀.₇₅Ge₀.₂₅", "note": "In HSE06 and r²SCAN the H that is given off ends bonded to Si15, and not as a free atom. In r²SCAN another route's end, with the products placed otherwise, lies 0.06 eV under this one's, so the barrier from there is that much higher.", "HSE06": 1.26, "HISS": 1.47, "LC-ωPBE": 1.56, "r²SCAN": 1.28, "r²SCAN+rVV10": 1.26, "RPBE": 1.13}, {"member": "50%: a dangling bond on Ge, backed by two Si and one Ge, with Si₀.₅Ge₀.₅", "note": "In HSE06 and r²SCAN the H that is given off ends bonded to Si7, and not as a free atom.", "HSE06": 1.15, "HISS": 1.33, "LC-ωPBE": 1.33, "r²SCAN": 1.21, "r²SCAN+rVV10": 1.21, "RPBE": 1.06}, {"member": "75%: a dangling bond on Ge, backed by two Ge and one Si, with Si₀.₂₅Ge₀.₇₅", "note": "In HSE06 and r²SCAN the H that is given off ends bonded to Si10, and not as a free atom.", "HSE06": 1.37, "HISS": 1.59, "LC-ωPBE": 1.72, "r²SCAN": 1.39, "r²SCAN+rVV10": 1.36, "RPBE": 1.2}], "agreement": {"margin": 0.05, "all methods": {"on_each_member's_sign": {"agree": 3, "disagree": 0}, "on_each_pair's_order": {"agree": 2, "disagree": 0, "too_close_to_tell": 1}}, "HISS against HSE06": {"on_each_member's_sign": {"agree": 3, "disagree": 0}, "on_each_pair's_order": {"agree": 3, "disagree": 0}, "mean_difference": 0.203, "mean_absolute_difference_as_percent_of_the_mean_size": 16.1, "mean_absolute_difference_in_changes_between_members_as_percent_of_their_mean_size": 18.2}, "LC-ωPBE against HSE06": {"on_each_member's_sign": {"agree": 3, "disagree": 0}, "on_each_pair's_order": {"agree": 3, "disagree": 0}, "mean_difference": 0.277, "mean_absolute_difference_as_percent_of_the_mean_size": 22.0, "mean_absolute_difference_in_changes_between_members_as_percent_of_their_mean_size": 77.3}, "r²SCAN against HSE06": {"on_each_member's_sign": {"agree": 3, "disagree": 0}, "on_each_pair's_order": {"agree": 3, "disagree": 0}, "mean_difference": 0.0333, "mean_absolute_difference_as_percent_of_the_mean_size": 2.6, "mean_absolute_difference_in_changes_between_members_as_percent_of_their_mean_size": 18.2}, "r²SCAN+rVV10 against HSE06": {"on_each_member's_sign": {"agree": 3, "disagree": 0}, "on_each_pair's_order": {"agree": 2, "disagree": 0, "too_close_to_tell": 1}, "mean_difference": 0.0167, "mean_absolute_difference_as_percent_of_the_mean_size": 1.9, "mean_absolute_difference_in_changes_between_members_as_percent_of_their_mean_size": 31.8}, "RPBE against HSE06": {"on_each_member's_sign": {"agree": 3, "disagree": 0}, "on_each_pair's_order": {"agree": 3, "disagree": 0}, "mean_difference": -0.13, "mean_absolute_difference_as_percent_of_the_mean_size": 10.3, "mean_absolute_difference_in_changes_between_members_as_percent_of_their_mean_size": 36.4}}}, {"quantity": "the reaction energy, in eV", "methods_and_checks": [{"for": ["25%: a dangling bond on Ge, backed by three Si, with Si₀.₇₅Ge₀.₂₅"], "about": "Plane-wave PAW DFT, with waves that fade out about a cutoff of 510 eV and end at 561, the one k-point (¼, ¼, ¼) and 0.01 eV of Gaussian smearing. A learned potential proposed each route, and r²SCAN and HSE06 each relaxed its ends and its elastic band, unless a member's note says otherwise. The other hybrids are single points on HSE06's path, and the other functionals on r²SCAN's. Each member has its own lowest route, so the partner atoms can differ, as well as what the series changes. A route has a start and an end. Each is this route's own local minimum, with the reactants or the products side by side, and their lowest form can lie well under it. A site alone was relaxed once from the clean stack's structure, with no search for lower forms. Against 10 measured activation energies of H₂'s reaction with dangling bonds and of the H's loss, with zero-point terms, HSE06 was 0.35 eV off on average (16% of their size). That missed our marks, but beat predicting no change between like cases. The others' mean misses were: HISS 0.36 eV (17%), r²SCAN 0.39 eV (18%). At the Si and Ge of a channel, its barriers counted from H₂ in the gas were on average 0.33 eV too low (21%), and its energies to free an H atom 0.48 eV too high (18%). Some of the measured barriers count from H₂ dissolved in the oxide, which could move that first error by 0.1 eV (6%) either way. Those are all in Si, SiGe, SiC or SiO₂, and no other material's, passivant's or step's energy was checked. On SiO₂ on relaxed Si₀.₇₅Ge₀.₂₅(001): The alloy's order has two planes of pure Si and two of half Ge in turn, which a trend with depth will follow."}, {"for": ["50%: a dangling bond on Ge, backed by two Si and one Ge, with Si₀.₅Ge₀.₅"], "about": "Plane-wave PAW DFT, with waves that fade out about a cutoff of 510 eV and end at 561, the one k-point (¼, ¼, ¼) and 0.01 eV of Gaussian smearing. A learned potential proposed each route, and r²SCAN and HSE06 each relaxed its ends and its elastic band, unless a member's note says otherwise. The other hybrids are single points on HSE06's path, and the other functionals on r²SCAN's. Each member has its own lowest route, so the partner atoms can differ, as well as what the series changes. A route has a start and an end. Each is this route's own local minimum, with the reactants or the products side by side, and their lowest form can lie well under it. A site alone was relaxed once from the clean stack's structure, with no search for lower forms. Against 10 measured activation energies of H₂'s reaction with dangling bonds and of the H's loss, with zero-point terms, HSE06 was 0.35 eV off on average (16% of their size). That missed our marks, but beat predicting no change between like cases. The others' mean misses were: HISS 0.36 eV (17%), r²SCAN 0.39 eV (18%). At the Si and Ge of a channel, its barriers counted from H₂ in the gas were on average 0.33 eV too low (21%), and its energies to free an H atom 0.48 eV too high (18%). Some of the measured barriers count from H₂ dissolved in the oxide, which could move that first error by 0.1 eV (6%) either way. Those are all in Si, SiGe, SiC or SiO₂, and no other material's, passivant's or step's energy was checked."}, {"for": ["75%: a dangling bond on Ge, backed by two Ge and one Si, with Si₀.₂₅Ge₀.₇₅"], "about": "Plane-wave PAW DFT, with waves that fade out about a cutoff of 510 eV and end at 561, the one k-point (¼, ¼, ¼) and 0.01 eV of Gaussian smearing. A learned potential proposed each route, and r²SCAN and HSE06 each relaxed its ends and its elastic band, unless a member's note says otherwise. The other hybrids are single points on HSE06's path, and the other functionals on r²SCAN's. Each member has its own lowest route, so the partner atoms can differ, as well as what the series changes. A route has a start and an end. Each is this route's own local minimum, with the reactants or the products side by side, and their lowest form can lie well under it. A site alone was relaxed once from the clean stack's structure, with no search for lower forms. Against 10 measured activation energies of H₂'s reaction with dangling bonds and of the H's loss, with zero-point terms, HSE06 was 0.35 eV off on average (16% of their size). That missed our marks, but beat predicting no change between like cases. The others' mean misses were: HISS 0.36 eV (17%), r²SCAN 0.39 eV (18%). At the Si and Ge of a channel, its barriers counted from H₂ in the gas were on average 0.33 eV too low (21%), and its energies to free an H atom 0.48 eV too high (18%). Some of the measured barriers count from H₂ dissolved in the oxide, which could move that first error by 0.1 eV (6%) either way. Those are all in Si, SiGe, SiC or SiO₂, and no other material's, passivant's or step's energy was checked. On SiO₂ on relaxed Si₀.₂₅Ge₀.₇₅(001): The alloy's order has two planes of pure Ge and two of half Ge in turn, which a trend with depth will follow."}], "members": [{"member": "25%: a dangling bond on Ge, backed by three Si, with Si₀.₇₅Ge₀.₂₅", "note": "In HSE06 and r²SCAN the H that is given off ends bonded to Si15, and not as a free atom. In r²SCAN another route's end, with the products placed otherwise, lies 0.06 eV under this one's, so the barrier from there is that much higher.", "HSE06": 0.06, "HISS": -0.01, "LC-ωPBE": -0.11, "r²SCAN": -0.02, "r²SCAN+rVV10": 0.0, "RPBE": 0.05}, {"member": "50%: a dangling bond on Ge, backed by two Si and one Ge, with Si₀.₅Ge₀.₅", "note": "In HSE06 and r²SCAN the H that is given off ends bonded to Si7, and not as a free atom.", "HSE06": 0.01, "HISS": 0.0, "LC-ωPBE": -0.03, "r²SCAN": -0.12, "r²SCAN+rVV10": -0.12, "RPBE": -0.13}, {"member": "75%: a dangling bond on Ge, backed by two Ge and one Si, with Si₀.₂₅Ge₀.₇₅", "note": "In HSE06 and r²SCAN the H that is given off ends bonded to Si10, and not as a free atom.", "HSE06": -0.1, "HISS": -0.18, "LC-ωPBE": -0.3, "r²SCAN": -0.18, "r²SCAN+rVV10": -0.16, "RPBE": -0.07}], "agreement": {"margin": 0.05, "all methods": {"on_each_member's_sign": {"agree": 1, "disagree": 1, "too_close_to_tell": 1}, "on_each_pair's_order": {"agree": 1, "disagree": 2}}, "HISS against HSE06": {"on_each_member's_sign": {"agree": 1, "disagree": 0, "too_close_to_tell": 2}, "on_each_pair's_order": {"agree": 2, "disagree": 0, "too_close_to_tell": 1}, "mean_difference": -0.0533, "mean_absolute_difference_as_percent_of_the_mean_size": 94.1, "mean_absolute_difference_in_changes_between_members_as_percent_of_their_mean_size": 43.7}, "LC-ωPBE against HSE06": {"on_each_member's_sign": {"agree": 1, "disagree": 1, "too_close_to_tell": 1}, "on_each_pair's_order": {"agree": 2, "disagree": 0, "too_close_to_tell": 1}, "mean_difference": -0.137, "mean_absolute_difference_as_percent_of_the_mean_size": 241.2, "mean_absolute_difference_in_changes_between_members_as_percent_of_their_mean_size": 100.0}, "r²SCAN against HSE06": {"on_each_member's_sign": {"agree": 1, "disagree": 0, "too_close_to_tell": 2}, "on_each_pair's_order": {"agree": 2, "disagree": 0, "too_close_to_tell": 1}, "mean_difference": -0.0967, "mean_absolute_difference_as_percent_of_the_mean_size": 170.6, "mean_absolute_difference_in_changes_between_members_as_percent_of_their_mean_size": 31.3}, "r²SCAN+rVV10 against HSE06": {"on_each_member's_sign": {"agree": 1, "disagree": 0, "too_close_to_tell": 2}, "on_each_pair's_order": {"agree": 1, "disagree": 0, "too_close_to_tell": 2}, "mean_difference": -0.0833, "mean_absolute_difference_as_percent_of_the_mean_size": 147.1, "mean_absolute_difference_in_changes_between_members_as_percent_of_their_mean_size": 43.8}, "RPBE against HSE06": {"on_each_member's_sign": {"agree": 1, "disagree": 0, "too_close_to_tell": 2}, "on_each_pair's_order": {"agree": 1, "disagree": 1, "too_close_to_tell": 1}, "mean_difference": -0.04, "mean_absolute_difference_as_percent_of_the_mean_size": 105.9, "mean_absolute_difference_in_changes_between_members_as_percent_of_their_mean_size": 106.2}}}, {"quantity": "the top's height over the separated reactants, with the site neutral, any molecule in the gas and any carrier at the band edge of the material that each member names, in eV", "methods_and_checks": [{"for": ["25%: a dangling bond on Ge, backed by three Si, with Si₀.₇₅Ge₀.₂₅"], "about": "Plane-wave PAW DFT, with waves that fade out about a cutoff of 510 eV and end at 561, the one k-point (¼, ¼, ¼) and 0.01 eV of Gaussian smearing. A learned potential proposed each route, and r²SCAN and HSE06 each relaxed its ends and its elastic band, unless a member's note says otherwise. The other hybrids are single points on HSE06's path, and the other functionals on r²SCAN's. Each member has its own lowest route, so the partner atoms can differ, as well as what the series changes. A route has a start and an end. Each is this route's own local minimum, with the reactants or the products side by side, and their lowest form can lie well under it. A site alone was relaxed once from the clean stack's structure, with no search for lower forms. Against 10 measured activation energies of H₂'s reaction with dangling bonds and of the H's loss, with zero-point terms, HSE06 was 0.35 eV off on average (16% of their size). That missed our marks, but beat predicting no change between like cases. The others' mean misses were: HISS 0.36 eV (17%), r²SCAN 0.39 eV (18%). At the Si and Ge of a channel, its barriers counted from H₂ in the gas were on average 0.33 eV too low (21%), and its energies to free an H atom 0.48 eV too high (18%). Some of the measured barriers count from H₂ dissolved in the oxide, which could move that first error by 0.1 eV (6%) either way. Those are all in Si, SiGe, SiC or SiO₂, and no other material's, passivant's or step's energy was checked. On SiO₂ on relaxed Si₀.₇₅Ge₀.₂₅(001): The alloy's order has two planes of pure Si and two of half Ge in turn, which a trend with depth will follow."}, {"for": ["50%: a dangling bond on Ge, backed by two Si and one Ge, with Si₀.₅Ge₀.₅"], "about": "Plane-wave PAW DFT, with waves that fade out about a cutoff of 510 eV and end at 561, the one k-point (¼, ¼, ¼) and 0.01 eV of Gaussian smearing. A learned potential proposed each route, and r²SCAN and HSE06 each relaxed its ends and its elastic band, unless a member's note says otherwise. The other hybrids are single points on HSE06's path, and the other functionals on r²SCAN's. Each member has its own lowest route, so the partner atoms can differ, as well as what the series changes. A route has a start and an end. Each is this route's own local minimum, with the reactants or the products side by side, and their lowest form can lie well under it. A site alone was relaxed once from the clean stack's structure, with no search for lower forms. Against 10 measured activation energies of H₂'s reaction with dangling bonds and of the H's loss, with zero-point terms, HSE06 was 0.35 eV off on average (16% of their size). That missed our marks, but beat predicting no change between like cases. The others' mean misses were: HISS 0.36 eV (17%), r²SCAN 0.39 eV (18%). At the Si and Ge of a channel, its barriers counted from H₂ in the gas were on average 0.33 eV too low (21%), and its energies to free an H atom 0.48 eV too high (18%). Some of the measured barriers count from H₂ dissolved in the oxide, which could move that first error by 0.1 eV (6%) either way. Those are all in Si, SiGe, SiC or SiO₂, and no other material's, passivant's or step's energy was checked."}, {"for": ["75%: a dangling bond on Ge, backed by two Ge and one Si, with Si₀.₂₅Ge₀.₇₅"], "about": "Plane-wave PAW DFT, with waves that fade out about a cutoff of 510 eV and end at 561, the one k-point (¼, ¼, ¼) and 0.01 eV of Gaussian smearing. A learned potential proposed each route, and r²SCAN and HSE06 each relaxed its ends and its elastic band, unless a member's note says otherwise. The other hybrids are single points on HSE06's path, and the other functionals on r²SCAN's. Each member has its own lowest route, so the partner atoms can differ, as well as what the series changes. A route has a start and an end. Each is this route's own local minimum, with the reactants or the products side by side, and their lowest form can lie well under it. A site alone was relaxed once from the clean stack's structure, with no search for lower forms. Against 10 measured activation energies of H₂'s reaction with dangling bonds and of the H's loss, with zero-point terms, HSE06 was 0.35 eV off on average (16% of their size). That missed our marks, but beat predicting no change between like cases. The others' mean misses were: HISS 0.36 eV (17%), r²SCAN 0.39 eV (18%). At the Si and Ge of a channel, its barriers counted from H₂ in the gas were on average 0.33 eV too low (21%), and its energies to free an H atom 0.48 eV too high (18%). Some of the measured barriers count from H₂ dissolved in the oxide, which could move that first error by 0.1 eV (6%) either way. Those are all in Si, SiGe, SiC or SiO₂, and no other material's, passivant's or step's energy was checked. On SiO₂ on relaxed Si₀.₂₅Ge₀.₇₅(001): The alloy's order has two planes of pure Ge and two of half Ge in turn, which a trend with depth will follow."}], "members": [{"member": "25%: a dangling bond on Ge, backed by three Si, with Si₀.₇₅Ge₀.₂₅", "note": "In HSE06 and r²SCAN the H that is given off ends bonded to Si15, and not as a free atom. In r²SCAN another route's end, with the products placed otherwise, lies 0.06 eV under this one's, so the barrier from there is that much higher.", "HSE06": 1.34, "HISS": 1.46, "LC-ωPBE": 1.47, "r²SCAN": 1.09, "r²SCAN+rVV10": 0.94, "RPBE": 1.49}, {"member": "50%: a dangling bond on Ge, backed by two Si and one Ge, with Si₀.₅Ge₀.₅", "note": "In HSE06 and r²SCAN the H that is given off ends bonded to Si7, and not as a free atom.", "HSE06": 1.19, "HISS": 1.32, "LC-ωPBE": 1.32, "r²SCAN": 0.93, "r²SCAN+rVV10": 0.78, "RPBE": 1.27}, {"member": "75%: a dangling bond on Ge, backed by two Ge and one Si, with Si₀.₂₅Ge₀.₇₅", "note": "In HSE06 and r²SCAN the H that is given off ends bonded to Si10, and not as a free atom.", "HSE06": 1.29, "HISS": 1.41, "LC-ωPBE": 1.43, "r²SCAN": 1.06, "r²SCAN+rVV10": 0.89, "RPBE": 1.44}], "agreement": {"margin": 0.05, "all methods": {"on_each_member's_sign": {"agree": 3, "disagree": 0}, "on_each_pair's_order": {"agree": 2, "disagree": 0, "too_close_to_tell": 1}}, "HISS against HSE06": {"on_each_member's_sign": {"agree": 3, "disagree": 0}, "on_each_pair's_order": {"agree": 2, "disagree": 0, "too_close_to_tell": 1}, "mean_difference": 0.123, "mean_absolute_difference_as_percent_of_the_mean_size": 9.7, "mean_absolute_difference_in_changes_between_members_as_percent_of_their_mean_size": 6.7}, "LC-ωPBE against HSE06": {"on_each_member's_sign": {"agree": 3, "disagree": 0}, "on_each_pair's_order": {"agree": 2, "disagree": 0, "too_close_to_tell": 1}, "mean_difference": 0.133, "mean_absolute_difference_as_percent_of_the_mean_size": 10.5, "mean_absolute_difference_in_changes_between_members_as_percent_of_their_mean_size": 6.7}, "r²SCAN against HSE06": {"on_each_member's_sign": {"agree": 3, "disagree": 0}, "on_each_pair's_order": {"agree": 2, "disagree": 0, "too_close_to_tell": 1}, "mean_difference": -0.247, "mean_absolute_difference_as_percent_of_the_mean_size": 19.4, "mean_absolute_difference_in_changes_between_members_as_percent_of_their_mean_size": 20.0}, "r²SCAN+rVV10 against HSE06": {"on_each_member's_sign": {"agree": 3, "disagree": 0}, "on_each_pair's_order": {"agree": 2, "disagree": 0, "too_close_to_tell": 1}, "mean_difference": -0.403, "mean_absolute_difference_as_percent_of_the_mean_size": 31.7, "mean_absolute_difference_in_changes_between_members_as_percent_of_their_mean_size": 6.7}, "RPBE against HSE06": {"on_each_member's_sign": {"agree": 3, "disagree": 0}, "on_each_pair's_order": {"agree": 2, "disagree": 0, "too_close_to_tell": 1}, "mean_difference": 0.127, "mean_absolute_difference_as_percent_of_the_mean_size": 9.9, "mean_absolute_difference_in_changes_between_members_as_percent_of_their_mean_size": 46.7}}}, {"quantity": "the reaction energy between the separated reactants and products, in eV", "methods_and_checks": [{"for": ["25%: a dangling bond on Ge, backed by three Si, with Si₀.₇₅Ge₀.₂₅"], "about": "Plane-wave PAW DFT, with waves that fade out about a cutoff of 510 eV and end at 561, the one k-point (¼, ¼, ¼) and 0.01 eV of Gaussian smearing. A learned potential proposed each route, and r²SCAN and HSE06 each relaxed its ends and its elastic band, unless a member's note says otherwise. The other hybrids are single points on HSE06's path, and the other functionals on r²SCAN's. Each member has its own lowest route, so the partner atoms can differ, as well as what the series changes. A route has a start and an end. Each is this route's own local minimum, with the reactants or the products side by side, and their lowest form can lie well under it. A site alone was relaxed once from the clean stack's structure, with no search for lower forms. Against 10 measured activation energies of H₂'s reaction with dangling bonds and of the H's loss, with zero-point terms, HSE06 was 0.35 eV off on average (16% of their size). That missed our marks, but beat predicting no change between like cases. The others' mean misses were: HISS 0.36 eV (17%), r²SCAN 0.39 eV (18%). At the Si and Ge of a channel, its barriers counted from H₂ in the gas were on average 0.33 eV too low (21%), and its energies to free an H atom 0.48 eV too high (18%). Some of the measured barriers count from H₂ dissolved in the oxide, which could move that first error by 0.1 eV (6%) either way. Those are all in Si, SiGe, SiC or SiO₂, and no other material's, passivant's or step's energy was checked. On SiO₂ on relaxed Si₀.₇₅Ge₀.₂₅(001): The alloy's order has two planes of pure Si and two of half Ge in turn, which a trend with depth will follow."}, {"for": ["50%: a dangling bond on Ge, backed by two Si and one Ge, with Si₀.₅Ge₀.₅"], "about": "Plane-wave PAW DFT, with waves that fade out about a cutoff of 510 eV and end at 561, the one k-point (¼, ¼, ¼) and 0.01 eV of Gaussian smearing. A learned potential proposed each route, and r²SCAN and HSE06 each relaxed its ends and its elastic band, unless a member's note says otherwise. The other hybrids are single points on HSE06's path, and the other functionals on r²SCAN's. Each member has its own lowest route, so the partner atoms can differ, as well as what the series changes. A route has a start and an end. Each is this route's own local minimum, with the reactants or the products side by side, and their lowest form can lie well under it. A site alone was relaxed once from the clean stack's structure, with no search for lower forms. Against 10 measured activation energies of H₂'s reaction with dangling bonds and of the H's loss, with zero-point terms, HSE06 was 0.35 eV off on average (16% of their size). That missed our marks, but beat predicting no change between like cases. The others' mean misses were: HISS 0.36 eV (17%), r²SCAN 0.39 eV (18%). At the Si and Ge of a channel, its barriers counted from H₂ in the gas were on average 0.33 eV too low (21%), and its energies to free an H atom 0.48 eV too high (18%). Some of the measured barriers count from H₂ dissolved in the oxide, which could move that first error by 0.1 eV (6%) either way. Those are all in Si, SiGe, SiC or SiO₂, and no other material's, passivant's or step's energy was checked."}, {"for": ["75%: a dangling bond on Ge, backed by two Ge and one Si, with Si₀.₂₅Ge₀.₇₅"], "about": "Plane-wave PAW DFT, with waves that fade out about a cutoff of 510 eV and end at 561, the one k-point (¼, ¼, ¼) and 0.01 eV of Gaussian smearing. A learned potential proposed each route, and r²SCAN and HSE06 each relaxed its ends and its elastic band, unless a member's note says otherwise. The other hybrids are single points on HSE06's path, and the other functionals on r²SCAN's. Each member has its own lowest route, so the partner atoms can differ, as well as what the series changes. A route has a start and an end. Each is this route's own local minimum, with the reactants or the products side by side, and their lowest form can lie well under it. A site alone was relaxed once from the clean stack's structure, with no search for lower forms. Against 10 measured activation energies of H₂'s reaction with dangling bonds and of the H's loss, with zero-point terms, HSE06 was 0.35 eV off on average (16% of their size). That missed our marks, but beat predicting no change between like cases. The others' mean misses were: HISS 0.36 eV (17%), r²SCAN 0.39 eV (18%). At the Si and Ge of a channel, its barriers counted from H₂ in the gas were on average 0.33 eV too low (21%), and its energies to free an H atom 0.48 eV too high (18%). Some of the measured barriers count from H₂ dissolved in the oxide, which could move that first error by 0.1 eV (6%) either way. Those are all in Si, SiGe, SiC or SiO₂, and no other material's, passivant's or step's energy was checked. On SiO₂ on relaxed Si₀.₂₅Ge₀.₇₅(001): The alloy's order has two planes of pure Ge and two of half Ge in turn, which a trend with depth will follow."}], "members": [{"member": "25%: a dangling bond on Ge, backed by three Si, with Si₀.₇₅Ge₀.₂₅", "note": "In HSE06 and r²SCAN the H that is given off ends bonded to Si15, and not as a free atom. In r²SCAN another route's end, with the products placed otherwise, lies 0.06 eV under this one's, so the barrier from there is that much higher.", "HSE06": 1.21, "HISS": 1.11, "LC-ωPBE": 1.05, "r²SCAN": 1.1, "r²SCAN+rVV10": 1.01, "RPBE": 1.45}, {"member": "50%: a dangling bond on Ge, backed by two Si and one Ge, with Si₀.₅Ge₀.₅", "note": "In HSE06 and r²SCAN the H that is given off ends bonded to Si7, and not as a free atom.", "HSE06": 1.15, "HISS": 1.07, "LC-ωPBE": 0.99, "r²SCAN": 1.04, "r²SCAN+rVV10": 0.96, "RPBE": 1.35}, {"member": "75%: a dangling bond on Ge, backed by two Ge and one Si, with Si₀.₂₅Ge₀.₇₅", "note": "In HSE06 and r²SCAN the H that is given off ends bonded to Si10, and not as a free atom.", "HSE06": 1.14, "HISS": 1.06, "LC-ωPBE": 0.96, "r²SCAN": 1.04, "r²SCAN+rVV10": 0.95, "RPBE": 1.35}], "agreement": {"margin": 0.05, "all methods": {"on_each_member's_sign": {"agree": 3, "disagree": 0}, "on_each_pair's_order": {"agree": 0, "disagree": 0, "too_close_to_tell": 3}}, "HISS against HSE06": {"on_each_member's_sign": {"agree": 3, "disagree": 0}, "on_each_pair's_order": {"agree": 0, "disagree": 0, "too_close_to_tell": 3}, "mean_difference": -0.0867, "mean_absolute_difference_as_percent_of_the_mean_size": 7.4, "mean_absolute_difference_in_changes_between_members_as_percent_of_their_mean_size": null}, "LC-ωPBE against HSE06": {"on_each_member's_sign": {"agree": 3, "disagree": 0}, "on_each_pair's_order": {"agree": 2, "disagree": 0, "too_close_to_tell": 1}, "mean_difference": -0.167, "mean_absolute_difference_as_percent_of_the_mean_size": 14.3, "mean_absolute_difference_in_changes_between_members_as_percent_of_their_mean_size": null}, "r²SCAN against HSE06": {"on_each_member's_sign": {"agree": 3, "disagree": 0}, "on_each_pair's_order": {"agree": 2, "disagree": 0, "too_close_to_tell": 1}, "mean_difference": -0.107, "mean_absolute_difference_as_percent_of_the_mean_size": 9.1, "mean_absolute_difference_in_changes_between_members_as_percent_of_their_mean_size": null}, "r²SCAN+rVV10 against HSE06": {"on_each_member's_sign": {"agree": 3, "disagree": 0}, "on_each_pair's_order": {"agree": 1, "disagree": 0, "too_close_to_tell": 2}, "mean_difference": -0.193, "mean_absolute_difference_as_percent_of_the_mean_size": 16.6, "mean_absolute_difference_in_changes_between_members_as_percent_of_their_mean_size": null}, "RPBE against HSE06": {"on_each_member's_sign": {"agree": 3, "disagree": 0}, "on_each_pair's_order": {"agree": 2, "disagree": 0, "too_close_to_tell": 1}, "mean_difference": 0.217, "mean_absolute_difference_as_percent_of_the_mean_size": 18.6, "mean_absolute_difference_in_changes_between_members_as_percent_of_their_mean_size": null}}}]}